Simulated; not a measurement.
{"material": "amorphous SiO₂/largely crystalline HfO₂ with an oxide layer of 75% Sc and 25% Ba", "family": "dipole layers between amorphous silica and largely crystalline hafnia", "design": {"dopant": "Ba", "codopant": "Sc", "share": 75}, "added_cations_1e14_per_cm2": {"Ba": 1.81, "Sc": 5.44}, "method": "Learned potentials made this structure. NEP89 quenched the two films, and PET-MAD relaxed them, and then, with every mass set to 25 u, melted the middle of the stack at 5000 K, held it at 3200 K for 4.5 ps, cooled it to 1400 K in 9 ps and then to 100 K, and relaxed it. r²SCAN at 500 eV (PAW, Γ point, dipole correction) then relaxed it for up to 12 steps, towards 0.12 eV/Å. Atoms tagged 0 stayed where the potentials put them, and those tagged 2 moved as one body. The undoped stacks' and crystalline oxides' values were calculated beforehand in the DFT code, with the same PAW files. A threshold shift is the vacuum step of a blank, which is the same stack with a layer of HfO₂, less this stack's.", "check_against_measurements": "This method missed its check: for six elements, differences between mean shifts were 0.32 V off, where 0.25 was allowed and predicting no change gives 0.44. That supports a large change's direction, and not its size. The other quantities are unchecked. No measured shift was compared for Ba. Measured with Sc alone, in other stacks: −0.05 V for a whole film of its oxide, with fixed charge taken out (Adachi et al., ECS Transactions 11(4), 157, 2007).", "limits": "There is no silicon channel, gate metal or fixed charge, and the layer was put at the interface by hand. The potentials have no explicit long-range electrostatics. PET-MAD's energies favour large dipoles more than r²SCAN's do, so it probably exaggerates differences between layers. The slab's free faces can set its gap. The melt's height is fixed by an assumed volume for each oxide, which the added thickness mostly repeats.", "note": "This is one small glass. Its step scatters from glass to glass by 0.6 to 1.2 V, depending on the layer, so only the mean of many is a prediction. A state's shares are as the DFT code divides it among the atoms, and another division would give other shares.", "zero_of_the_shifts": "The blank only adds HfO₂ to HfO₂, which should shift nothing, yet its vacuum step lies 0.26 ± 0.05 V from that of the stack with no layer, for an unknown cause. So the zero of these shifts is unsure by about that much, and those from the blank were mostly more negative than the measured ones.", "threshold_shift_of_all_cells_V": {"mean": -0.555, "standard_error": 0.081, "cells": 128, "mean_from_the_stack_with_no_layer": -0.291}, "r2SCAN": {"vacuum_step_hafnia_less_silica_eV": -2.07, "slab_gap_eV": 4.074, "highest_filled_state_shares": {"O": 0.95, "Si": 0.01, "Hf": 0.02, "Ba": 0.0, "Sc": 0.02}, "lowest_empty_state_shares": {"O": 0.4, "Si": 0.0, "Hf": 0.6, "Ba": 0.0, "Sc": 0.0}, "threshold_shift_V": 1.043, "largest_force_left_eV_per_angstrom": 1.074, "dopants": {"Ba": {"effective_coordination_number": 5.31, "oxygen_bond_angstrom": 2.696, "share_of_its_oxygens_on_Si": 0.55, "share_of_its_oxygens_on_Hf": 0.55}, "Sc": {"effective_coordination_number": 4.66, "oxygen_bond_angstrom": 2.049, "share_of_its_oxygens_on_Si": 0.46, "share_of_its_oxygens_on_Hf": 0.62}}, "Si_O_Si_bridges": 41, "oxygens_on_one_Si": 14, "O_O_bonds": 0}, "structure_from_the_learned_potentials": {"cell_angstrom": [10.5, 10.5, 29.0], "elements": "O Si O Si O O O O O O Si O Si O O O O Si O Si O O O Si O O Si O O O O Si Si Si O O Si O Si O O O O O O O Si Si Si O Si O Si Si O Si O O O O Si O Si Si O O O O O O Si O O Hf O O O O O O O Hf O O Hf O O Hf Hf Hf Hf O O O O O Hf O O O O O Hf O Hf Hf Hf O Hf O Hf Hf O O O Hf O Hf Hf O O O O Hf O O O O O O Hf O O Hf O O Hf O O Hf Hf O O O O O O Ba O Sc Sc O O O O O Sc O O Ba Sc Sc Sc", "tags": "1000110001011011010110111001100111110001110011100010011110000100000001001121121222111222111222112121122121211221121121122122122221122211211222111111111111111111111", "positions_angstrom": [[1.475, 3.599, 9.829], [8.499, 0.38, 6.45], [6.005, 5.307, 8.043], [9.253, 5.872, 6.985], [6.522, 2.605, 13.008], [7.259, 3.68, 9.584], [2.183, 1.842, 8.231], [8.112, 10.235, 7.894], [0.698, 2.908, 6.311], [6.405, 9.176, 9.677], [9.8, 2.844, 7.158], [0.276, 5.753, 10.045], [1.018, 2.157, 9.334], [5.594, 0.103, 7.424], [2.668, 5.66, 11.139], [8.572, 1.98, 11.361], [1.512, 9.627, 7.9], [6.132, 8.8, 11.296], [10.091, 1.973, 8.494], [9.665, 6.87, 9.775], [4.756, 4.219, 10.111], [7.318, 10.379, 5.438], [6.714, 1.185, 9.564], [7.846, 6.51, 12.045], [6.074, 10.232, 12.109], [7.854, 5.862, 6.153], [1.434, 7.113, 6.136], [9.718, 0.29, 12.883], [2.44, 8.352, 9.944], [1.994, 0.681, 5.871], [9.397, 4.352, 7.524], [1.358, 7.448, 14.132], [0.56, 0.696, 12.12], [1.342, 4.85, 10.842], [2.121, 3.809, 14.65], [1.556, 9.901, 11.91], [5.011, 2.874, 6.236], [5.503, 6.865, 5.935], [4.252, 7.87, 5.943], [8.349, 6.363, 10.536], [10.352, 8.256, 10.352], [0.698, 1.268, 10.615], [9.069, 6.907, 8.249], [4.816, 9.271, 5.227], [1.164, 7.536, 12.511], [4.971, 7.682, 11.337], [6.303, 4.154, 13.367], [2.5, 8.381, 8.292], [2.096, 2.129, 6.627], [8.59, 2.023, 6.428], [1.288, 8.464, 11.146], [5.71, 4.23, 5.654], [5.738, 3.947, 8.919], [0.951, 3.404, 13.606], [9.983, 3.457, 14.301], [7.648, 2.287, 10.185], [0.813, 4.266, 12.258], [1.685, 7.072, 7.756], [0.053, 6.23, 6.018], [9.991, 10.393, 6.144], [1.025, 9.971, 6.37], [6.682, 5.327, 12.201], [6.66, 10.376, 8.606], [6.28, 5.552, 6.442], [3.852, 8.416, 7.41], [5.303, 1.534, 5.354], [3.381, 3.003, 6.201], [5.571, 2.79, 7.78], [1.128, 8.597, 5.541], [1.316, 1.794, 13.153], [5.718, 0.02, 5.801], [2.946, 6.941, 5.45], [10.316, 2.166, 18.097], [8.548, 8.322, 17.372], [6.424, 9.2, 21.953], [4.893, 6.779, 15.739], [1.389, 7.489, 19.991], [6.422, 3.953, 21.954], [8.938, 6.19, 13.145], [8.174, 3.627, 23.765], [8.174, 8.878, 23.766], [4.672, 5.067, 22.248], [3.135, 9.01, 17.856], [1.134, 0.017, 19.988], [9.802, 0.727, 19.336], [9.923, 9.201, 21.95], [1.18, 1.185, 23.713], [8.172, 10.316, 22.24], [9.245, 3.86, 18.506], [3.056, 10.395, 19.224], [6.33, 8.579, 19.526], [9.926, 1.226, 21.759], [4.674, 1.185, 23.712], [2.92, 3.954, 21.955], [1.612, 8.807, 15.011], [7.93, 10.324, 20.086], [4.674, 10.315, 22.241], [6.65, 9.121, 17.635], [1.171, 3.625, 23.773], [4.457, 8.182, 20.036], [7.351, 4.381, 17.829], [6.423, 6.477, 21.763], [2.922, 7.731, 23.344], [8.394, 2.352, 19.688], [2.922, 2.478, 23.34], [4.741, 2.503, 17.363], [9.923, 2.48, 23.341], [2.79, 6.739, 14.445], [9.078, 5.274, 14.886], [1.168, 8.878, 23.767], [1.173, 5.065, 22.247], [10.081, 6.841, 19.727], [7.687, 0.318, 14.878], [2.925, 1.231, 21.752], [6.076, 6.671, 18.505], [3.204, 6.823, 19.473], [4.669, 3.625, 23.768], [6.362, 4.972, 19.514], [3.459, 8.172, 15.993], [9.926, 3.95, 21.954], [8.166, 1.188, 23.71], [0.307, 5.085, 19.097], [1.179, 6.437, 23.716], [1.172, 10.317, 22.239], [8.31, 7.847, 19.329], [2.928, 6.481, 21.76], [2.921, 9.205, 21.958], [9.922, 6.477, 21.763], [8.175, 6.437, 23.718], [4.712, 4.345, 16.658], [6.592, 1.471, 19.679], [6.421, 1.227, 21.754], [4.674, 8.874, 23.766], [6.424, 7.729, 23.345], [5.013, 0.04, 20.001], [5.498, 3.102, 19.325], [9.923, 7.733, 23.342], [4.435, 5.322, 20.152], [8.321, 5.154, 20.124], [6.421, 2.48, 23.338], [8.175, 5.067, 22.245], [4.673, 6.434, 23.722], [0.321, 6.474, 14.987], [3.21, 1.463, 18.122], [9.475, 10.082, 17.689], [2.705, 6.37, 17.503], [4.576, 9.552, 15.234], [4.014, 0.909, 13.421], [6.334, 1.249, 17.72], [7.676, 0.819, 12.934], [6.341, 5.781, 16.539], [9.831, 4.589, 16.698], [10.293, 7.371, 17.739], [8.09, 6.827, 16.066], [7.086, 4.634, 14.737], [7.369, 8.056, 12.104], [3.699, 5.052, 15.049], [4.7, 4.53, 13.38], [4.931, 1.668, 15.608], [10.232, 0.915, 15.57], [6.131, 0.062, 16.048], [4.543, 5.723, 11.447], [0.84, 5.896, 17.011]]}, "structure_after_r2SCAN": {"cell_angstrom": [10.5, 10.5, 29.0], "elements": "O Si O Si O O O O O O Si O Si O O O O Si O Si O O O Si O O Si O O O O Si Si Si O O Si O Si O O O O O O O Si Si Si O Si O Si Si O Si O O O O Si O Si Si O O O O O O Si O O Hf O O O O O O O Hf O O Hf O O Hf Hf Hf Hf O O O O O Hf O O O O O Hf O Hf Hf Hf O Hf O Hf Hf O O O Hf O Hf Hf O O O O Hf O O O O O O Hf O O Hf O O Hf O O Hf Hf O O O O O O Ba O Sc Sc O O O O O Sc O O Ba Sc Sc Sc", "tags": "1000110001011011010110111001100111110001110011100010011110000100000001001121121222111222111222112121122121211221121121122122122221122211211222111111111111111111111", "positions_angstrom": [[1.391, 3.436, 9.96], [8.499, 0.38, 6.45], [6.005, 5.307, 8.043], [9.253, 5.872, 6.985], [6.379, 2.472, 12.094], [7.16, 3.589, 9.685], [2.183, 1.842, 8.231], [8.112, 10.235, 7.894], [0.698, 2.908, 6.311], [6.467, 9.066, 9.595], [9.8, 2.844, 7.158], [0.02, 5.535, 10.147], [0.991, 2.047, 9.306], [5.594, 0.103, 7.424], [2.512, 5.73, 10.842], [8.579, 1.717, 11.233], [1.512, 9.627, 7.9], [6.169, 8.664, 11.177], [10.091, 1.973, 8.494], [9.572, 6.77, 9.77], [4.649, 4.222, 10.032], [7.318, 10.379, 5.438], [6.516, 1.113, 9.66], [7.688, 6.335, 11.902], [6.188, 10.076, 12.009], [7.854, 5.862, 6.153], [1.434, 7.113, 6.136], [9.843, -0.037, 12.694], [2.468, 8.308, 9.92], [1.994, 0.681, 5.871], [9.397, 4.352, 7.524], [1.245, 6.951, 13.912], [0.66, 0.467, 11.963], [1.25, 4.765, 10.834], [1.758, 3.503, 14.903], [1.654, 9.661, 11.903], [5.011, 2.874, 6.236], [5.503, 6.865, 5.935], [4.252, 7.87, 5.943], [8.153, 6.359, 10.388], [10.352, 8.131, 10.272], [0.807, 0.957, 10.455], [9.069, 6.907, 8.249], [4.816, 9.271, 5.227], [0.998, 7.286, 12.351], [4.914, 7.659, 11.231], [6.089, 3.878, 12.897], [2.5, 8.381, 8.292], [2.096, 2.129, 6.627], [8.59, 2.023, 6.428], [1.282, 8.272, 11.07], [5.71, 4.23, 5.654], [5.738, 3.947, 8.919], [0.907, 3.105, 13.521], [9.803, 2.923, 13.832], [7.254, 2.239, 10.56], [1.077, 4.242, 12.382], [1.685, 7.072, 7.756], [0.053, 6.23, 6.018], [9.991, 10.393, 6.144], [1.025, 9.971, 6.37], [6.423, 5.269, 12.034], [6.66, 10.376, 8.606], [6.28, 5.552, 6.442], [3.852, 8.416, 7.41], [5.303, 1.534, 5.354], [3.381, 3.003, 6.201], [5.571, 2.79, 7.78], [1.128, 8.597, 5.541], [1.41, 1.592, 12.965], [5.718, 0.02, 5.801], [2.946, 6.941, 5.45], [10.314, 1.453, 17.738], [8.58, 7.607, 16.937], [6.33, 8.281, 21.423], [4.831, 6.19, 15.392], [1.364, 6.777, 19.531], [6.328, 3.034, 21.425], [8.816, 5.812, 12.862], [8.081, 2.708, 23.236], [8.08, 7.959, 23.236], [4.578, 4.148, 21.718], [3.114, 8.395, 17.438], [1.047, -0.763, 19.498], [9.722, -0.014, 18.912], [9.829, 8.282, 21.42], [1.087, 0.266, 23.183], [8.079, 9.397, 21.71], [9.156, 3.101, 18.057], [2.956, 9.813, 18.736], [6.278, 7.76, 18.995], [9.832, 0.307, 21.229], [4.581, 0.266, 23.182], [2.827, 3.035, 21.425], [1.482, 8.258, 14.864], [7.842, 9.491, 19.579], [4.581, 9.396, 21.711], [6.645, 8.347, 17.13], [1.078, 2.706, 23.243], [4.454, 7.268, 19.577], [7.235, 3.556, 17.332], [6.33, 5.558, 21.234], [2.829, 6.812, 22.815], [8.263, 1.539, 19.17], [2.829, 1.559, 22.81], [4.711, 1.803, 16.834], [9.83, 1.561, 22.811], [2.729, 6.286, 14.042], [8.958, 4.703, 14.48], [1.075, 7.959, 23.237], [1.079, 4.146, 21.718], [10.097, 6.1, 19.236], [7.846, -0.11, 14.627], [2.832, 0.312, 21.223], [6.048, 5.866, 18.063], [3.146, 5.994, 19.025], [4.575, 2.706, 23.239], [6.267, 4.128, 19.016], [3.436, 7.67, 15.574], [9.833, 3.031, 21.424], [8.072, 0.269, 23.18], [0.271, 4.297, 18.678], [1.086, 5.518, 23.187], [1.078, 9.398, 21.71], [8.282, 7.052, 18.852], [2.834, 5.562, 21.231], [2.828, 8.286, 21.428], [9.829, 5.558, 21.233], [8.081, 5.518, 23.189], [4.687, 3.697, 16.276], [6.486, 0.624, 19.168], [6.328, 0.308, 21.224], [4.581, 7.956, 23.236], [6.33, 6.81, 22.815], [4.892, -0.8, 19.486], [5.405, 2.254, 18.837], [9.83, 6.814, 22.812], [4.335, 4.44, 19.638], [8.216, 4.274, 19.626], [6.328, 1.561, 22.808], [8.081, 4.148, 21.716], [4.58, 5.515, 23.193], [0.234, 5.882, 14.652], [3.116, 0.822, 17.546], [9.483, 9.364, 17.261], [2.667, 5.587, 17.029], [4.526, 8.983, 14.725], [3.99, 0.432, 12.837], [6.183, 0.429, 17.223], [7.903, 0.484, 12.732], [6.272, 5.1, 16.14], [9.678, 3.888, 16.277], [10.271, 6.559, 17.264], [7.989, 6.142, 15.658], [6.986, 3.998, 14.254], [7.302, 7.885, 12.119], [3.572, 4.606, 14.873], [4.495, 4.081, 13.115], [5.018, 1.094, 15.031], [10.426, 0.279, 15.32], [6.16, -0.576, 15.493], [4.359, 5.715, 11.301], [0.831, 5.002, 16.529]]}, "run_times": ["melt and quench of 2 cells with the learned potential PET-MAD, 64 runs (163 atoms): 2,089 to 5,390 s each on 4 vCPUs (AMD EPYC, Intel Xeon).", "r²SCAN relaxation, 128 runs (163 atoms): 116 to 1,160 s each on 16 vCPUs (AMD EPYC, Intel Xeon).", "HSE06 single point, 4 runs (163 atoms): 442 to 1,558 s each on 16 vCPUs (AMD EPYC, Intel Xeon)."]}